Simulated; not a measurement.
{"step": "Pt(CH3)(CO)2* → Pt(CH3)(CO)* + CO*", "face": "Pt(111)", "about": "Part of a network of reactions for the thermal atomic layer deposition of Pt on itself. The slab was cut from the crystal at rev-vdW-DF2's lattice (a = 3.954 Å), and is 6.8 Å thick, with its lowest 50% of atoms held. In rev-vdW-DF2's tests of this slab with Cl, CO and an adatom, a finer k-mesh than the energies' moved an energy of adsorption by up to 0.02 eV (1.5%), a wider cell (where the site was the same) by 0.03 eV (1.7%), and more held layers by 0.04 eV (2.7%), where the percentages are of those energies' mean size.", "method": "Plane-wave PAW DFT in our DFT code. rev-vdW-DF2 made the structures and vibrations, from starts that learned potentials proposed, and r²SCAN+rVV10, optB88-vdW and RPBE are single points on those structures. optB88-vdW is close kin to rev-vdW-DF2, so their agreement shows little, and RPBE has no dispersion, so it binds large fragments too weakly. A star marks what is adsorbed. Each fragment is alone in its cell on a clean face, where a film that grows is crowded and rough. Energies are electronic, with no zero-point energy unless they say so. The slab is Pt76, with its lowest 38 atoms held, in a cell of 1.29 nm² by 25 Å, with a dipole correction. Its k-mesh is 2×2 shifted for structures and 3×3 shifted for energies, which are extrapolated from a Gaussian smearing of 0.2 eV. Each energy had a search for lower electronic states. rev-vdW-DF2's also tested for a magnet, and the other methods have spin only where it found one. Wavenumbers are with the slab held still, so by the reduced mass the stretch of a bond to one of its atoms is too low, by up to about half where that atom is much the lighter. Reactants and products are each at their lowest found, and apart, from runs that aren't among those timed here. Atoms count as bonded within 1.22 times the sum of their covalent radii plus 0.1 Å, and hollows of different stacking aren't told apart.", "search": "The learned potential PET-MAD began 18 scans and 40 guesses with the bonds half made, and refined the lowest, which it also tried at 24 other places. Another learned potential climbed from 32 copies of the lowest tops. DFT tried 2 of the lowest paths, and a lower one may exist. Moves between sites and conformers are taken to be faster than the step. One calculator jumped between all these structures, which is the likely cause of any warning on its trajectory's energy.", "known_errors": ["Against 15 barriers of small molecules on Ru, Rh, Ir and NiAl, derived from measurements (three are those of functionals that match molecular beams, one of them RPBE), the mean absolute error was 0.41 eV (46% of the mean size) in rev-vdW-DF2, 0.50 (55%) in r²SCAN+rVV10, 0.35 (39%) in optB88-vdW and 0.16 (18%) in RPBE. On average rev-vdW-DF2 put the 7 from the gas 0.56 eV (77%) too low, the 5 splittings on the surface 0.29 eV (31%) too low and the 3 recombinations 0.28 eV (22%) too high. In rev-vdW-DF2, 29 differences between them of over 0.2 eV (0.87 on average) were 58% off, and 86% had the right sign. So rev-vdW-DF2 missed our pass mark (0.2 eV and 25%, with differences under 50% off and 85% right in sign). RPBE met it. Trends between faces are barely tested. No measured case had a halogen, a precursor or a large ligand, or was on Mo or a silicide.", "In all 26 whole reactions that were checked against tabulated enthalpies (of metal halides, carbonyls and RuO₄), all four methods put the way from the gaseous precursor to the film too far uphill, by a mean 1.6 to 1.9 eV a molecule (47% to 57% of the mean size). Their spread doesn't show this error, and how it's shared among the steps is unknown.", "A random 162 steps were searched again on PET-MAD alone, about three times as hard and from another seed. In rev-vdW-DF2 its top was over 0.1 eV lower (about 14% of a typical barrier) in 24, and that much higher in 11. Only 10 of the lower ones were converged saddles that lead to the products, and those were at most 0.5 eV lower.", "As a test of the program alone, VASP made r²SCAN+rVV10 single points on the same structures for 1099 steps of smaller fragments without spin. Its barriers differed from our DFT code's by a mean 0.004 eV (0.6% of their mean size), and by at most 0.03."], "outcome": "The top is a saddle that was converged on DFT's forces, with a negative curvature along its mode. DFT relaxations from its two sides gave the structures before and after it. Those could stop at 0.05 eV/Å, so either may be a shelf and no true minimum.", "top_above_the_reactants_eV": {"rev-vdW-DF2": 0.12, "r²SCAN+rVV10": 0.15, "optB88-vdW": 0.08, "RPBE": 0.04, "range": "0.11 eV, of values near zero (0.07 eV without RPBE)"}, "reaction_energy_eV": {"rev-vdW-DF2": -0.32, "r²SCAN+rVV10": -0.32, "optB88-vdW": -0.3, "RPBE": -0.37, "range": "0.07 eV, 21% of their mean size (0.02 eV without RPBE)", "signs": "agree"}, "rates": {"about": "By transition-state theory, at kT/h over the highest in free energy of the top and the two sides, with no tunnelling, diffusion or count of equivalent paths. Where two fragments meet, a constant is per site, and is to be multiplied by both coverages. The adsorbate's atoms vibrate harmonically on a rigid slab, with imaginary modes and those under 50 cm⁻¹ raised to that, which understates the entropy of what is loosely bound.", "°C": [200, 300, 400], "forward": {"rev-vdW-DF2_zero_point_change_to_the_top_eV": 0.0, "rev-vdW-DF2_prefactor_over_the_top_at_300_°C_per_s": "1.6e+13", "log10_rate_constant_per_s": {"rev-vdW-DF2": [11.8, 12.1, 12.3], "r²SCAN+rVV10": [11.6, 11.9, 12.1], "optB88-vdW": [12.3, 12.5, 12.6], "RPBE": [12.8, 12.9, 13.0], "range": [1.2, 1.0, 0.9], "range_without_RPBE": [0.7, 0.6, 0.5]}}, "backward": {"rev-vdW-DF2_zero_point_change_to_the_top_eV": 0.03, "rev-vdW-DF2_prefactor_over_the_top_at_300_°C_per_s": "5.1e+12", "log10_rate_constant_per_s": {"rev-vdW-DF2": [7.7, 8.6, 9.2], "r²SCAN+rVV10": [7.5, 8.4, 9.0], "optB88-vdW": [8.3, 9.1, 9.6], "RPBE": [8.1, 8.9, 9.5], "range": [0.8, 0.7, 0.6], "range_without_RPBE": [0.8, 0.7, 0.6]}}}, "in_rev-vdW-DF2": {"apart": {"Pt(CH3)(CO)2*": "Pt to 3 Pt; C to 1 Pt; C to 3 Pt", "Pt(CH3)(CO)*": "Pt to 3 Pt; C to 1 Pt", "CO*": "C to 3 Pt"}, "along_the_path": {"before": {"eV_against_the_top_on_the_structures_mesh": -0.12, "parting_Pt1–C6_Å": 2.09, "bonded": "Pt to 4 Pt; C to 1 Pt (×2)"}, "top": {"eV_against_the_top_on_the_structures_mesh": 0.0, "parting_Pt1–C6_Å": 2.59, "bonded": "Pt to 4 Pt; C to 1 Pt (×2)"}, "after": {"eV_against_the_top_on_the_structures_mesh": -0.07, "parting_Pt1–C6_Å": 3.27, "bonded": "Pt to 3 Pt; C to 1 Pt (×2)"}}, "at_the_top": {"bonds_to_the_slab_Å": {"Pt1–Pt(s)": [2.55, 2.66, 2.93, 3.09], "C6–Pt(s)": [1.88], "C8–Pt(s)": [2.01]}, "own_bonds_Å": {"Pt1–C2": 2.07, "C2–H3": 1.1, "C2–H4": 1.1, "C2–H5": 1.09, "C6–O7": 1.16, "Pt1–C8": 2.0, "C8–O9": 1.18}, "bader_charge_e": -0.03, "bader_charges_e": {"Pt1": 0.22, "C2": -0.13, "H3": 0.03, "H4": 0.03, "H5": 0.03, "C6": 0.98, "O7": -1.06, "C8": 0.93, "O9": -1.05}, "work_function_eV": {"clean": 5.95, "with_it": 5.77}, "d_band_centre_of_the_bonded_atoms_when_clean_eV": -2.18, "largest_move_of_a_slab_atom_Å": 0.24, "wavenumbers_cm-1": "133i 31 45 52 54 98 118 125 181 230 246 388 394 439 445 478 522 689 802 1171 1376 1399 1820 1965 2932 3026 3069", "structure_Å": "Pt1 0.00 0.00 2.02; C2 -0.45 -0.61 3.94; H3 0.41 -0.30 4.55; H4 -0.56 -1.70 3.97; H5 -1.36 -0.11 4.30; C6 1.70 -1.95 2.12; O7 2.06 -2.26 3.17; C8 -1.11 1.66 2.18; O9 -1.50 2.29 3.09; Pt(s) -1.11 -0.99 -0.06; Pt(s) 1.60 -1.95 0.24; Pt(s) -1.27 1.91 0.19; Pt(s) 1.41 0.92 -0.04"}}, "doubts": ["Some of these results are doubtful; see the notes after them."], "notes_on_the_results": {"doubts": ["Pt(CH3)(CO)2* has a ligand that touches its Pt only by another atom than the usual C, which is 2.75 Å away."]}, "run_times": ["a search for a fragment's poses with the learned potential PET-MAD (85 atoms): 900 s on 16 vCPUs (AMD EPYC).", "a search for a step's saddles with the learned potential PET-MAD (85 atoms): 585 s on 16 vCPUs (Intel Xeon).", "rev-vdW-DF2 search for a saddle and its ends in our DFT code, with the learned potential PET-MAD choosing the steps (85 atoms): 1,622 s on 16 vCPUs (Intel Xeon).", "rev-vdW-DF2 relaxation of a slab in our DFT code (76 atoms): 85 s on 16 vCPUs (Intel Xeon).", "rev-vdW-DF2 single point on a slab in our DFT code, with a search for lower electronic states, 3 runs (76 to 85 atoms): 26 to 529 s each on 16 vCPUs (AMD EPYC).", "r²SCAN+rVV10 single point on a slab in our DFT code, with a search for lower electronic states, 2 runs (76 to 85 atoms): 201 to 223 s each on 16 vCPUs (AMD EPYC).", "optB88-vdW single point on a slab in our DFT code, with a search for lower electronic states, 2 runs (76 to 85 atoms): 106 to 122 s each on 16 vCPUs (AMD EPYC, Intel Xeon).", "RPBE single point on a slab in our DFT code, with a search for lower electronic states, 2 runs (76 to 85 atoms): 88 to 105 s each on 16 vCPUs (Intel Xeon).", "searches for saddles and their ends with a learned potential, and not DFT (85 atoms): 24 s on one shared H100.", "rev-vdW-DF2 force constants of an adsorbate by finite differences in our DFT code, 2 runs (85 atoms): 717 to 833 s each on 16 vCPUs (AMD EPYC, Intel Xeon)."]}